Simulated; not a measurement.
{"formula": "Cu7Al", "space_group": "Fm-3m", "property": "Raman spectrum", "method": {"name": "harmonic modes at Γ, from force constants by perturbation theory in r²SCAN", "program": "The DFT code, with our own scripts for the modes and their symmetries", "known_error": "In our tests on 8 metals, half of 23 measured Raman lines were met within 2.1%, but three were 13 to 15% off."}, "notes": ["The k-points can move a metal's low modes far: in our tests a denser mesh raised one by half in one metal, and made a large imaginary one real in another."], "values": {"lines_allowed_by_symmetry": 0, "strongest_line_cm-1": null, "strongest_line_percent_of_area": null, "strongest_line_efficiency_1e-9_per_cm_per_sr": 0, "total_efficiency_1e-9_per_cm_per_sr": 0, "lines": [], "optical_modes_by_where_symmetry_allows_them": {"infrared": "4T1u", "neither Raman nor infrared": "A2u + Eu + 2T2u"}}, "structure": {"cell": {"a": 7.222}, "sites": [["Cu", "4a", 0, 0, 0], ["Cu", "24d", 0, 0.25, 0.25], ["Al", "4b", 0.5, 0.5, 0.5]], "relaxed_in": "r²SCAN", "starting_structure": "a calculated one from the Alexandria database"}, "ground_state": {"method": "r²SCAN", "program": "dft", "energy_above_hull_meV_per_atom": 9, "magnetic_order": "none"}, "notes_on_the_results": {"notes": ["There is no first-order Raman line. Weaker scattering by pairs of phonons isn't calculated.", "A separate calculation of its harmonic spectrum, by frozen waves, found no imaginary mode at its own wavevectors."]}, "run_times": {"this_property": ["r²SCAN DFPT Γ-point phonons with their ground state (8 atoms, 1,024 k-points): 5.0 min on 16 vCPUs (AMD EPYC)."]}}